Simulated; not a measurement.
{"formula": "InAs", "space_group": "P6_3mc", "property": "doping limits", "method": {"name": "r²SCAN+rVV10 supercells of the charged native defects, at one k-point, corrected for their size, and set against HSE06's band edges", "program": "VASP 6.6.1, with our DFT code for the band edges and the permittivity, and pydefect 0.10.1 for the correction", "known_error": "Where two crystals' limits differed by 0.75 eV or more, the one with the lower value had reached the higher measured carrier density in 26 of 26 p-type pairs, mostly against three oxides, and 36 of 47 n-type ones, and in wide gaps the limits can be too hopeful by 0.7 eV or more."}, "notes": ["A limit is the Fermi level at which the first of these native defects costs nothing, and says nothing of whether a dopant dissolves or is shallow."], "caution": "The crystal's structure or ground state is in some doubt; see the notes after the results.", "values": {"host_band_gap_eV": 0.47, "p_type_limit_above_valence_band_eV": -0.75, "n_type_limit_below_conduction_band_eV": -1.17, "growth_for_these_limits": "the best for each doping"}, "structure": {"cell": {"a": 4.291, "c": 7.054}, "sites": [["In", "2b", "1/3", "2/3", 0], ["As", "2b", "1/3", "2/3", 0.3743]], "relaxed_in": "r²SCAN+rVV10", "starting_structure": "a calculated one from the Open Quantum Materials Database"}, "ground_state": {"method": "r²SCAN+rVV10", "program": "our DFT code", "energy_above_hull_meV_per_atom": 7, "magnetic_order": "none"}, "notes_on_the_results": {"notes": ["The limits are from vacancies of In and As; interstitial In and As; the antisites As on In and In on As. Net charges are in brackets, with any spin. With its electrons paired, each is taken at its usual charges, or, if it has none, at growing charges of both signs, up to one that is too great for it, and beyond 4 only as far as its ions' full charges lead. Unpaired electrons are tried where one of those states has a level for them. A listed state needn't be the defect's stable one anywhere in the gap, and at a high charge may include carriers that the host traps beside it. The supercell has 48 atoms, and its images lie 11.1 Å apart. There, at one mean-value k-point, away from Γ, VASP relaxed 46 defect structures with PBEsol, and then, with r²SCAN+rVV10, each defect's best at each charge that it held. A relaxation stops, often at its first step in the second functional, once it is predicted to gain under 4 meV more in the first or 8 meV in the second, and that gain is counted. One that runs out of steps may have up to 50 meV left. The size correction (after Kumagai and Oba) uses a static permittivity of 13.1 to 14.5 by axis, from our DFT code's perturbation theory with r²SCAN. That functional gives this crystal a direct gap of only 0.21 eV, so the permittivity is a rough one, from a coarse k-mesh that avoids the points of high symmetry.", "Aligned by the mean electrostatic potential, HSE06's valence-band top lies 0.14 eV below r²SCAN+rVV10's, and its conduction-band bottom 0.15 eV above r²SCAN+rVV10's, whose gap is 0.18 eV with the supercell's settings. The chemical potentials are bounded by the crystal's competing phases, calculated in our DFT code with r²SCAN+rVV10 at 0 K. Any lower form of its own formula is ignored.", "p-type limit: −0.75 eV, counted from the valence-band top into the gap, and so inside the band. Only with the Fermi level there would interstitial In (3+) and As on In (2+) cost nothing. This is in the growth that favours p-type doping most, with chemical potentials, counted from the elements at 0 K, of −0.36 eV for In and −0.34 eV for As.", "In that growth, with the Fermi level at the valence-band top, the formation energies, in the order in which the donors would pin it, are 2.26 eV for interstitial In (3+), 1.51 eV for As on In (2+), 2.34 eV for the As vacancy (3+), 1.66 eV for interstitial In (2+, spin 1/2), 2.63 eV for interstitial As (3+), 2.49 eV for the As vacancy (2+, spin 1/2), 2.57 eV for interstitial As (2+, spin 1/2), 1.56 eV for interstitial In (+), 1.64 eV for As on In (+, spin 1/2), 1.97 eV for the As vacancy (+) and 2.50 eV for interstitial As (+). Where a defect costs more at a greater charge, by these energies it never takes that charge with the Fermi level in the gap. Interstitial In (3+) has 4 As at 2.74 to 3.03 Å and 4 In at 3.04 to 3.35 Å.", "n-type limit: −1.17 eV, counted from the conduction-band bottom into the gap, and so inside the band. Only with the Fermi level there would the In vacancy (3−) and In on As (2−) cost nothing. This is in the growth that favours n-type doping most, with chemical potentials, counted from the elements at 0 K, of −0.01 eV for In and −0.70 eV for As.", "In that growth, with the Fermi level at the conduction-band bottom, the formation energies, in the order in which the acceptors would pin it, are 3.51 eV for the In vacancy (3−), 2.34 eV for In on As (2−), 3.74 eV for the As vacancy (3−), 5.04 eV for the As vacancy (4−, spin 1/2), 2.94 eV for the As vacancy (2−, spin 1/2), 3.48 eV for the In vacancy (2−, spin 1/2), 1.90 eV for In on As (−, spin 1/2), 6.47 eV for interstitial As (3−), 2.18 eV for the As vacancy (−), 5.58 eV for interstitial As (2−, spin 1/2) and 3.63 eV for interstitial As (−). Where a defect costs more at a greater charge, by these energies it never takes that charge with the Fermi level in the gap. Around the In vacancy (3−), its 4 nearest As (at first 2.63 Å away) move about 0.4 Å inwards.", "A hole or an electron in a wide orbital that is made of a band's own states is taken to move with that band's edge from r²SCAN to HSE06. The formation energies above include that change, which is 0.14 eV for the As vacancy (2+, spin 1/2), 0.27 eV for interstitial In (3+) and 0.14 eV for the In vacancy (2−, spin 1/2). Far inside a band, a charge state that wasn't calculated can form first. So may one that the defect doesn't hold at the band's edge. Such a limit can therefore be too hopeful, by up to about 1 eV.", "The remaining notes are on the crystal's structure and ground state.", "The crystal lies 7 meV per atom above another structure of this formula, a measured one (COD 1537448) in space group F-43m.", "In r²SCAN+rVV10, a gap as narrow as this crystal's is often half the real one, or less."]}, "run_times": {"this_property": ["Our DFT code, r²SCAN single point, 2 runs (4 atoms): 6 s (108 k-points) and 10 s (486 k-points) on 4 vCPUs (Intel Xeon).", "Our DFT code, r²SCAN single point with band energies, 3 runs (4 atoms): from 6 s (245 k-points, bands at 3 k-points) to 14 s (245 k-points, bands at 112 k-points) on 4 vCPUs, summing to 28 s.", "Our DFT code, HSE06 single point (4 atoms, 196 k-points): 16 s on 16 vCPUs (AMD EPYC).", "Our DFT code, HSE06 single point with band energies (4 atoms, 196 k-points, bands at 3 k-points): 43 s on 16 vCPUs (AMD EPYC).", "Our DFT code, r²SCAN DFPT permittivity and Born charges with their ground state (4 atoms, 75 k-points): 95 s on 4 vCPUs (AMD EPYC).", "Our DFT code, r²SCAN DFPT Γ-point phonons with their ground state (4 atoms, 75 k-points): 3.8 min on 4 vCPUs (AMD EPYC).", "pydefect, finite-size charge corrections, 69 runs: 2 to 4 s each on 4 vCPUs, summing to 2.5 min.", "Its runs, timed or not, include those on the perfect crystal, and any on an element, but not those behind its hull of competing phases."]}}